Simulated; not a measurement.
{"formula": "Ca6AgZn5", "space_group": "Cmmm", "property": "optical response and colour of a metal", "method": {"name": "r²SCAN", "program": "dft", "known_error": "In our tests on 21 metals, its reflectance near 633 nm missed the measured one by 4 percentage points in the median, but by 19 to 28 in copper, TiN and AuAl₂, and in an earlier test by 38 in VN."}, "notes": ["The spectrum is that of independent particles, without local fields or spin–orbit coupling. The free electrons' damping isn't calculated, but taken as 0.1 eV. The transitions between bands are smeared by 0.1 eV, and their lifetimes, which would smooth peaks and dips, are left out.", "A reflectance is a flat surface's at normal incidence, and the colour is that of its mirror reflection in daylight. They and ε are means over polarisations. The film is free-standing and has that mean ε, and the sunlight is AM1.5G. The sphere is far smaller than the wavelength, and a value for a range is a mean over photon energy. The dip is the lowest clear local minimum from 390 to 750 nm, and its place is only rough.", "The lowest plasmon is taken as the first energy at which ε₁ rises through zero with an ε₂ under 2, or under 5 if that zero is sharp. The strongest peak of energy loss can lie far higher. Over 8 eV ε₁ often grazes zero, so the plasmon can be many eV wide, and another zero could have counted. Its energy hasn't been tested against measurement."], "structure": {"cell": {"a": 5.176, "b": 15.538, "c": 7.305}, "sites": [["Ca", "4k", 0, 0, 0.2503], ["Ca", "8n", 0, 0.3332, 0.2506], ["Ag", "2b", 0.5, 0, 0], ["Zn", "2c", 0.5, 0, 0.5], ["Zn", "4i", 0, 0.1701, 0], ["Zn", "4j", 0, 0.1663, 0.5]], "relaxed_in": "r²SCAN", "starting_structure": "a calculated one from the Alexandria database"}, "values": {"unscreened_plasma_energy_of_free_electrons_eV": 5.17, "least_unscreened_plasma_energy_over_polarisations_eV": 4.82, "polarisation_of_plasmon_and_onset": "along c", "lowest_plasmon_eV": 11.42, "interband_onset_eV": null, "reflectance_percent": {"450 nm": 51, "550 nm": 47, "633 nm": 49, "650 nm": 57}, "permittivity_at_633_nm": {"ε1": -3.1, "ε2": 5.3}, "dip_in_reflectance": {"wavelength_nm": 610, "reflectance_percent": 46}, "interband_ε2": {"0.5 eV": 49, "0.75 eV": 15, "1 eV": 7.3, "1.25 eV": 4.7, "1.5 eV": 3.8, "2 eV": 5.8, "3 eV": 6.5, "5 eV": 3.8}, "plasmonic_quality_−ε1/ε2_at_633_nm": 0.58, "colour_CIELAB": {"L*": 75, "a*": 2, "b*": -4, "C*": 4}, "sunlight_absorbed_by_an_opaque_piece_percent": 29, "daylight_through_a_10_nm_film_percent": 46, "width_of_hyperbolic_range_eV": 0.0, "absorption_of_a_small_sphere_in_water_um2_per_um3": {"400 to 700 nm": 36, "700 to 1350 nm": 4.8}, "mean_interband_ε2_from_800_to_2500_nm": 12}, "ground_state": {"method": "r²SCAN", "program": "dft", "energy_above_hull_meV_per_atom": 31, "magnetic_order": "none"}, "notes_on_the_results": {"notes": ["The free electrons' plasma energy is 5.17 eV (5.0 along a, 4.8 along b and 5.7 along c). The plasmon is given for light polarised along c, where the crystal conducts best. That polarisation's ε₁ first rises through zero at 7.28 eV, but with an ε₂ of 2.1 that is too damped to count as a plasmon. With such a loss a zero counts only if its width is under a fifth of its energy, and this one's width is 1.77 eV. The lowest zero that is sharp, or has little loss, is the plasmon at 11.42 eV.", "Up to 8 eV, the mean ε₂ of the transitions between bands has local peaks of 8.6 at 2.4 eV, 4.9 at 4.4 eV and 2.9 at 7.5 eV. For light polarised along c, the ε₂ of the transitions between bands is already over 1 at 0.3 eV, the lowest energy that is looked at, so no onset is given. A clear window, in which it stays under 1 just above the plasmon, is looked for only where the plasmon lies under 5 eV.", "At 633 nm, depending on the polarisation, it reflects 48% along a, 50% along b and 48% along c, a contrast of 3 points by the unrounded values.", "Between 0.5 and 5 eV, a small sphere of it in water absorbs with its most prominent peak at 1.90 eV, where its cross-section for each volume is 45 μm² per μm³ and ε is −4.3 + 4.3i for the polarisation that absorbs most. By 5 eV that cross-section has risen further, to 131. The sphere's plasmon needs ε₁ near −3.5 and a small ε₂."]}, "run_times": {"this_property": ["r²SCAN single point with independent-particle optics (12 atoms, 192 k-points, 96-point k-mesh for the optics, 183 bands, k·p interpolation between the k-points): 2.4 min on 4 vCPUs (AMD EPYC)."]}}